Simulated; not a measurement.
{"formula": "WO2Br2", "space_group": "Cc", "property": "spin–orbit splittings at the band edges", "method": {"name": "r²SCAN with spin–orbit coupling", "program": "dft", "known_error": "In our tests on 11 semiconductors with no atom heavier than tellurium, r²SCAN's split-off energies were typically 5% under the measured ones (in Carrier and Wei, arXiv:cond-mat/0403409), while its gaps are usually too narrow, and its spin splittings have had only one test against measurement (Sakano et al., arXiv:1205.3005)."}, "notes": ["The bands, and so the gap, were made self-consistent with spin–orbit coupling, with no atom moved.", "Coordinates of k are in the reciprocal axes of the conventional cell.", "The remaining notes are on the crystal's structure and ground state.", "The gap in r²SCAN+rVV10 is typically 20 to 30% too narrow, by our tests.", "With spin–orbit coupling a gap in r²SCAN+rVV10 is usually too narrow, so it needn't be nearer the real one than the gap without."], "structure": {"cell": {"a": 15.64, "b": 3.86, "c": 7.568, "beta": 103.96}, "sites": [["W", "4a", 0, 0.0575, 0], ["O", "4a", 0, 0.0064, 0.7649], ["O", "4a", 0, 0.4878, 0.5137], ["Br", "4a", 0.1605, 0.0083, 0.6072], ["Br", "4a", 0.3395, 0.4918, 0.9472]], "relaxed_in": "r²SCAN+rVV10", "starting_structure": "a calculated one from the Open Quantum Materials Database"}, "values": {"r²SCAN_gap_without_the_coupling_eV": 1.44, "r²SCAN_gap_with_the_coupling_eV": 1.27, "valence_top_at": "near k = (0, 0.03, 0)", "conduction_bottom_at": "near k = (0, 0.03, 0)", "valence_spin_splitting_meV": 13, "valence_spin_splitting_coefficient_α_eV_Å": 0.15, "conduction_spin_splitting_meV": 44, "conduction_spin_splitting_coefficient_α_eV_Å": 0.5}, "ground_state": {"method": "r²SCAN+rVV10", "program": "dft", "energy_above_hull_meV_per_atom": 0, "magnetic_order": "none"}, "notes_on_the_results": {"notes": ["Without the coupling, neither edge is a threefold level that lies clear of the other bands, so no split-off energy is given.", "Spins at the valence edge: the band's two branches lie 13 meV apart. The edge lies 0.045 Å⁻¹ from Γ, where time reversal makes them meet, and 1.7 meV higher than the band there. Near Γ they part by 2αk, with a linear coefficient α of 0.15 eV Å along [0 1 0], 0.09 along [2 0 1], and next to nothing at right angles to both. The spins keep mostly to one axis, along [2 0 1]. Their component along it makes up 96% of their squared length, with each direction of k weighted by its splitting squared. But the spin–orbit field that splits the branches keeps less to one axis than the spins do, since they follow it more fully along some axes than along others. The field's share, which is the largest α² over the sum of α² along α's three principal axes, is 73%, and counts as the overall share. Rashba's pattern makes up 69% of the spins' squared length, with the same weights.", "Spins at the conduction edge: the band's two branches lie 44 meV apart. The edge lies 0.045 Å⁻¹ from Γ, where time reversal makes them meet, and 10 meV lower than the band there. Near Γ they part by 2αk, with a linear coefficient α of 0.50 eV Å along [0 1 0] and next to nothing across it. The spins keep mostly to one axis, along [3 0 2]. Their component along it makes up 100% of their squared length, with each direction of k weighted by its splitting squared. Rashba's pattern makes up 55% of the spins' squared length, with the same weights."]}, "run_times": {"this_property": ["r²SCAN single point, 2 runs (10 atoms): 8 s (36 k-points) and 19 s (200 k-points) on 4 vCPUs (AMD EPYC).", "r²SCAN single point with band energies (10 atoms, 36 k-points, bands at 109 k-points): 8 s on 16 vCPUs (AMD EPYC).", "r²SCAN single point with band energies (10 atoms, 36 k-points, bands at 29 k-points): 13 s on 4 vCPUs (AMD EPYC).", "r²SCAN+SOC single point with band energies (10 atoms, 36 k-points, with a search for the band edges over many further k-points): 25 s on 16 vCPUs (Intel Xeon).", "Together these used 11 vCPU-minutes."]}}